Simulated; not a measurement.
{"formula": "HfCrSi", "space_group": "Pnma", "property": "phonon-limited electrical resistivity", "method": {"name": "An attempt at harmonic phonons and their coupling to each spin's electrons by linear response in PBEsol, without spin–orbit coupling", "program": "dft", "known_error": "It leaves out magnons and disorder of the spins, and in our tests it gave 0.24 to 0.79 times the measured resistivities of seven magnets that are ordered at 300 K, and Fe's current a polarisation of 21%, against 77% measured in a film (arXiv:2412.20531)."}, "notes": ["It's in PBEsol since we don't run r²SCAN's linear response on magnets.", "The remaining notes are on the crystal's structure and ground state.", "r²SCAN can give a metal moments that are too large, or that the real one lacks, and can choose the wrong order.", "r²SCAN's large moments on Cr made several metals' volumes over 5% too large in our tests."], "caution": "The crystal's structure or ground state is in some doubt; see the notes after the results.", "structure": {"cell": {"a": 6.634, "b": 3.645, "c": 7.854}, "sites": [["Hf", "4c", 0.034, 0.25, 0.1701], ["Cr", "4c", 0.1316, 0.25, 0.5587], ["Si", "4c", 0.2624, 0.25, 0.8638]], "relaxed_in": "r²SCAN", "starting_structure": "a calculated one from the Materials Project"}, "values": {"resistivity_300K_microohm_cm": null}, "ground_state": {"method": "r²SCAN", "program": "dft", "energy_above_hull_meV_per_atom": 0, "magnetic_order": "antiferromagnetic"}, "notes_on_the_results": {"notes": ["No value is given. PBEsol loses its moments, so the response would be of another state than the ground state's. Either state may be the real one.", "The remaining notes are on the crystal's structure and ground state.", "Learned potentials relaxed some other structures of this formula and put them higher, and DFT didn't calculate them, so one may still be lower."]}, "run_times": {"this_property": ["PBEsol single point, 2 runs (12 atoms): 21 s (60 k-points, spin-polarised) and 26 s (540 k-points) on 4 vCPUs (Intel Xeon).", "PBEsol single point (12 atoms, 540 k-points, spin-polarised): 23 s on 16 vCPUs (AMD EPYC).", "PBEsol relaxation, 2 runs (12 atoms): 11 s (216 k-points, 4 steps) and 45 s (200 k-points, spin-polarised, 9 steps) on 16 vCPUs (AMD EPYC).", "Together these used 24 vCPU-minutes."]}}